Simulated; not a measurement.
{"formula": "C12H12CuN4O4", "space_group": "C2/c", "property": "band gap", "method": {"name": "HSE06, without phonons or spin–orbit coupling", "program": "dft", "known_error": "In our tests on nine magnetic oxides of copper, HSE06's gap was always wider than the measured one, by 1.4 eV on average."}, "notes": ["Excitations within a partly filled d shell can absorb light far below this gap.", "The remaining notes are on the crystal's structure and ground state.", "r²SCAN binds monovalent Cu in oxides too weakly against divalent Cu and the metal, by about 0.1 eV for each Cu atom in our test against measurement. So it makes Cu₂O unstable against CuO and Cu, though the real one is stable.", "r²SCAN+rVV10 can choose the wrong magnetic order, or give one to a crystal that really has none."], "caution": "The crystal's structure or ground state is in some doubt; see the notes after the results.", "structure": {"cell": {"a": 13.55, "b": 10.87, "c": 8.394, "beta": 93.74}, "sites": [["Cu", "4e", 0, 0.1727, 0.25], ["C", "8f", 0.0492, 0.3481, 0.0086], ["C", "8f", 0.0473, 0.0245, 0.5479], ["C", "8f", 0.1048, 0.4209, 0.9146], ["C", "8f", 0.1829, 0.311, 0.1901], ["C", "8f", 0.2041, 0.441, 0.9635], ["C", "8f", 0.2432, 0.3871, 0.1012], ["O", "8f", 0.0807, 0.0377, 0.1661], ["O", "8f", 0.0848, 0.1221, 0.502], ["N", "8f", 0.0862, 0.2939, 0.1442], ["N", "8f", 0.2208, 0.2553, 0.3234], ["H", "8f", 0.0282, 0.3303, 0.5225], ["H", "8f", 0.072, 0.4625, 0.8066], ["H", "8f", 0.1821, 0.1907, 0.3798], ["H", "8f", 0.1803, 0.0996, 0.8564], ["H", "8f", 0.2074, 0.2306, 0.6424], ["H", "8f", 0.251, 0.4963, 0.8925]], "relaxed_in": "r²SCAN+rVV10", "starting_structure": "a measured one from the Crystallography Open Database"}, "values": {"band_gap_eV": 3.09, "gap_type": "direct", "valence_top_at": "Γ", "conduction_bottom_at": "Γ", "least_direct_gap_eV": 3.09, "sizes_of_the_largest_moments_within_atomic_spheres_μB": {"Cu": 0.74}}, "ground_state": {"method": "r²SCAN+rVV10", "program": "dft", "energy_above_hull_meV_per_atom": 189, "band_gap_eV": 1.48, "magnetic_order": "ferromagnetic", "kind_of_order_is_decided_in_this_method": false}, "notes_on_the_results": {"notes": ["Both edges belong to the minority spin.", "The remaining notes are on the crystal's structure and ground state.", "Its volume ends 6% smaller than in the measured structure from which it began. The calculation leaves out thermal and zero-point expansion.", "The magnetic order is undecided, since the lowest states are too close to rank with confidence."]}, "run_times": {"this_property": ["HSE06 single point with band energies (66 atoms, 18 k-points, bands at 4 k-points, spin-polarised): 59 s on 32 vCPUs (AMD EPYC)."]}}